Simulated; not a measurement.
{"formula": "FeRuAlSi", "space_group": "F-43m", "property": "plasma frequency and Fermi velocity", "method": {"name": "r²SCAN", "program": "The DFT code and BoltzTraP2 26.3.1", "known_error": "In our tests on 28 metals, its plasma frequencies missed the measured ones by 13% in the median and were mostly too high, most of all in the magnets Fe and FeSn, at 1.7 and 2.6 times the measured."}, "notes": ["BoltzTraP2 interpolated the bands from 663 irreducible k-points. The sums over the Fermi surface are at 300 K, without spin–orbit coupling, averaged over magnetic domains. The plasma frequency is Drude's, unscreened. All electrons are taken to have one mean free path λ, which isn't calculated. Correlations that make electrons heavier are left out.", "These are the figures of the magnetic order that is given, and can change much with that order.", "The remaining notes are on the crystal's structure and ground state.", "r²SCAN puts the magnetic metals Cr, Fe and Co too low in energy beside many of their compounds, so one that has been made can seem unstable, most of all where that element is among its competing phases."], "caution": "The crystal's structure or ground state is in some doubt; see the notes after the results.", "structure": {"cell": {"a": 5.736}, "sites": [["Fe", "4a", 0, 0, 0], ["Ru", "4b", 0.5, 0.5, 0.5], ["Al", "4c", 0.25, 0.25, 0.25], ["Si", "4d", 0.75, 0.75, 0.75]], "relaxed_in": "r²SCAN", "starting_structure": "a calculated one from the Alexandria database"}, "values": {"plasma_frequency_eV": 4.83, "rms_fermi_velocity_1e5_m_per_s": 4.14, "resistivity_times_mean_free_path_1e-16_ohm_m2": 10.5}, "ground_state": {"method": "r²SCAN", "program": "dft", "energy_above_hull_meV_per_atom": 99, "magnetic_order": "antiferromagnetic", "kind_of_order_is_decided_in_this_method": false}, "notes_on_the_results": {"notes": ["On their own k-mesh, these sums have 0.61 states per eV and atom at the Fermi level.", "The remaining notes are on the crystal's structure and ground state.", "The magnetic order is undecided, since the lowest states are too close to rank with confidence. DFT often gives a metal weak moments that the real one lacks, so this one's may not be real."]}, "run_times": {"this_property": ["r²SCAN single point with band energies, 5 runs (8 atoms, 864 k-points, spin-polarised): from 13 s (bands at 98 k-points) to 40 s (bands at 663 k-points) on 16 vCPUs (AMD EPYC), summing to 2.0 min.", "BoltzTraP2, band interpolation and Boltzmann transport, 3 runs (8 atoms, 14 bands): from 12 s (98 irreducible k-points) to 15 s (663 irreducible k-points) on 4 vCPUs (Intel Xeon), summing to 41 s.", "Together these used 35 vCPU-minutes."]}}